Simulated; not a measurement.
{"formula": "Fe7Ir", "space_group": "P4/mmm", "property": "magnetic ground state among collinear orders", "method": {"name": "r²SCAN", "program": "dft", "known_error": "On metals of V to Ni other than oxides and halides in our tests, it told rightly whether a magnet has a net moment or is an antiferromagnet in 82 of 96, made strong magnets' net moments 14% too large on average, and gave moments to 13 of 22 that have no magnetic order. Its competing phases and elements may have used one too. Put on one zero, their energies agreed within 0.13 meV per atom in nine of ten, but about one magnetic run in fifty ended in another state."}, "notes": ["The moments are spins alone, and a site's is that within a sphere whose radius is about 0.4 of its atom's shortest bond.", "A label such as Fe1 counts that element's sites, in the structure's order.", "The values with spin–orbit coupling rest on a further run, with no atom moved and the spins started along c. All the others leave it out.", "Moments that are too large can reverse the polarisation's sign, as they do in iron.", "In our tests r²SCAN made most magnetic metals' net moments too large, a few by over half. A weak moment can be several times too large, and even a large one may not be real.", "The magnetic orders were compared without spin–orbit coupling, which is strong on Ir, and can change which is lowest."], "caution": "Some of these results are doubtful; see the notes after them.", "structure": {"cell": {"a": 4.107, "c": 5.793}, "sites": [["Fe", "1a", 0, 0, 0], ["Fe", "1b", 0, 0, 0.5], ["Fe", "1c", 0.5, 0.5, 0], ["Fe", "4i", 0, 0.5, 0.2444], ["Ir", "1d", 0.5, 0.5, 0.5]], "relaxed_in": "r²SCAN", "starting_structure": "a calculated one from the Open Quantum Materials Database"}, "values": {"magnetic_order": "ferromagnetic", "kind_of_order_is_decided_in_this_method": true, "net_moment_μB_per_formula_unit": 19.86, "magnetisation_T": 2.37, "site_moments_μB": {"Fe1": 2.84, "Fe2": 2.85, "Fe3": 2.76, "Fe4": 2.92, "Ir": 0.73}, "spin_polarisation_at_fermi_level_percent": -55, "with_spin_orbit": {"sizes_of_spin_moments_μB": {"Fe": {"from": 2.75, "to": 2.91}, "Ir": 0.71}, "net_spin_moment_μB_per_formula_unit": 19.77}, "without_it_on_the_same_k_points": {"sizes_of_spin_moments_μB": {"Fe": {"from": 2.76, "to": 2.92}, "Ir": 0.74}, "net_spin_moment_μB_per_formula_unit": 19.86}, "list_of_orders": [{"order": "parallel spins", "energy_meV_per_magnetic_atom": 0}, {"order": "spins opposed in none of the Fe1–Fe4 pairs at 2.49 Å, none of the Fe3–Fe4 pairs at 2.49 Å and half of the Fe2–Fe4 pairs at 2.53 Å", "energy_meV_per_magnetic_atom": 109}, {"order": "spins opposed in 1/4 of the Fe1–Fe4 pairs at 2.49 Å, 1/4 of the Fe3–Fe4 pairs at 2.49 Å and 1/4 of the Fe2–Fe4 pairs at 2.53 Å", "energy_meV_per_magnetic_atom": 177}, {"order": "spins opposed in all of the Fe1–Fe4 pairs at 2.49 Å, none of the Fe3–Fe4 pairs at 2.49 Å and none of the Fe2–Fe4 pairs at 2.53 Å", "energy_meV_per_magnetic_atom": 238}]}, "ground_state": {"method": "r²SCAN", "program": "dft", "energy_above_hull_meV_per_atom": 0}, "notes_on_the_results": {"notes": ["By their coarse meshes of k-points, the list's energies can be several meV off.", "The polarisation is averaged over about 0.1 eV, and is negative since it favours the minority spin.", "This is the lowest state found from 21 collinear starts. The list's distances and energies, per Fe, are from rougher runs with fewer k-points, on the structure relaxed from parallel spins. With the two compared states relaxed and with the full k-points, the best other state lies 103 meV per Fe higher. The list leaves out further states, from +192 up."]}}